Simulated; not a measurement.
{"film": "amorphous In–Ga–Zn oxide (In:Ga:Zn = 1:4:1)", "defect": "a proton", "series": "Protons in whole cells of amorphous In–Ga–Zn oxides, from film to film", "method": "Plane-wave PAW DFT in our DFT code, at the one k-point (¼, ¼, ¼) and at the film's own fixed lattice. r²SCAN found the structures, with the middle of a smooth cutoff at 330 eV in the searches and then at 540 eV. HSE06, DD-PBE0 and HISS are single points at those structures, at 510 eV. DD-PBE0 has 1/ε∞ = 0.294 of exact exchange, by the film's calculated ε∞, and HISS is a double range-separated hybrid. An even number of electrons was relaxed without spin, and then tested for a lower magnetic state in r²SCAN, but not in the hybrids. \"HSE06, relaxed\" has each structure converged again in HSE06. The search alone was at the k-point (½, ½, ½). A site is named by the metals about its O in the perfect film. The proton was relaxed from three starts on every O, and from more on the lower ones, with no anneal of the film. The hydride was relaxed in holes throughout the cell, and again about the lowest. A minimum or a hop wasn't kept if its atoms that move over 0.5 Å are 20 or more, and form a chain across the cell, and so join their own images. A glass can relax for good when it's disturbed. So at low or limiting minima the defect was undone and the film relaxed, and any gain of over 0.05 eV was added back there, and at each minimum that is nearer to that film than to the first. That test can miss a gain, so a low site may still owe some of its depth to one. It can also find a gain that a form hadn't taken, which puts that form too high. At −1, H was also searched throughout the cell as a hydroxyl beside two electrons that metals trap, mostly by drawing two metals together as the O between them made way. That search was at (¼, ¼, ¼), and passed over any form whose undoing left the glass itself lower. Each such form has its own correction for images. It had no hops, so how fast it arises is unknown. The table's energies are r²SCAN single points at 540 eV on the search's structures. An O's lowest minimum may also be one that the search for hops came upon, and the low sites were searched hardest. The cell's lowest were relaxed again at 540 eV. A linear fit of ours, of the hybrids' energies to interatomic distances, then picked any further minima of charge +1 that a hybrid might put under the lowest, and up to three of those were converged too. One was passed over if it lay in another relaxed film, or if its own or a neighbour's undoing showed a gain in r²SCAN, or by that fit one of over half its depth in a hybrid. No value is the fit's. A formation energy has the Fermi level at the same method's conduction edge, with the atoms at rest, counts O from ½O₂ and H from ½H₂, and has Kumagai and Oba's correction for a charge's images, as the mean over the cell's converged structures at that charge. The level is the Fermi level at which the lowest forms that were found at the two charges tie, wherever they lie in the cell. It's counted from that edge, so one in the gap is negative. Lengths, charges and harmonic wavenumbers are r²SCAN's. In, Ga and Zn count as bonded to O within 2.65, 2.35 and 2.5 Å, and to H within 2.45, 2.2 and 2.25. A bond to O is broken or made if it passes that by 0.15 Å on both sides.", "film's_making": "The film is modelled by 8 cubic, periodic and stoichiometric cells of 174 atoms, with no surface and no hydrogen of their own. A learned potential cooled each from a melt, at 10 K/ps from 1,900 to 700 K, at no pressure. r²SCAN relaxed the cells to zero pressure, though a cube keeps a shear stress of about 1 GPa, and aged them: it put a vacancy (neutral, and +2) or a proton at each O, or a hydride beside each metal atom, relaxed, undid that and relaxed again, and kept any form that was over 0.04 eV lower with no O–O or metal–metal bond. A wider search can still find lower ones. A sputtered or ALD film isn't made so, and its structure may differ.", "known_errors": "In six cells of different compositions, r²SCAN's search for the proton went on with more starts at every O and about 70% more hops, which lowered the lowest site in one, by 0.06 eV. An anneal by a learned potential, of 32 ps at up to 900 K, then led to a deeper site in two, by 0.12 and 0.18 eV (9 and 15% of the long-range barrier), or in all six, by up to 0.5, if changes that span the cell count. None of those cells was of lowered density. Some of a site's depth in a hybrid may be a gain of the film's that r²SCAN lacks. The remaining tests were of defects at single sites in such films. Forms in five compositions were relaxed again in cells eight times as large, in r²SCAN at the lower cutoff and with no new search. Some bare vacancies then gave their electrons to the band, and fell by 0.4 to 1.5 eV (30% of r²SCAN's gap or more), so the small cell can hold forms that a film wouldn't. They were all three neutral ones whose filled level lay within 0.3 eV of the conduction edge, three of 13 from there to 0.7, and seven of nine at +1 within 0.6, but none of 13 deeper forms. With electrons kept at the defect, 39 levels moved by 0.05 eV (root mean square; 4% of that gap), and 81 formation energies by 0.06, but 20 others, in which more than five atoms move over 0.5 Å, by 0.18 (15%). At the same structures, 16 r²SCAN levels differed in VASP by 0.04 eV, and 40 formation energies by 0.07 (root mean squares; 3 and 5% of the gap). From each method's conduction edge, 29 levels lay on average 0.57 eV higher in r²SCAN than in the RPA with G₀W₀'s edge, and 0.40 higher in HSE06 (19 and 14% of G₀W₀'s gap). DD-PBE0's and HISS's differed from the RPA's by 2 and 5% of it (root mean squares), though their gaps are 17% wider. Those tests were made before the hydroxyl was searched at −1. With about twice the starts its energy stayed within 0.05 eV at 17 of 24 sites, fell at six, by up to 0.3 eV (about 25% of r²SCAN's gap), and rose at one, by 0.4. A site then also starts from the whole cell's other minima, which lowered about one in eight, by a median of 0.3 eV and up to 1.2. Others may be missed by as much. In cells eight times as large, 20 forms with two electrons trapped beside one H were relaxed again too. Five of the nine whose filled level lay over r²SCAN's conduction edge or within 0.3 eV of it gave them to the band, but none of 11 deeper ones. With their electrons kept, their levels moved by 0.05 eV (root mean square; 3% of r²SCAN's gap). With the hydroxyl, 13 r²SCAN levels differed in VASP by 0.02 eV (2% of the gap), and 11 lay on average 0.57 eV over the RPA's, HSE06's 0.36 over, DD-PBE0's 0.04 under and HISS's 0.06 over (19, 12, 1 and 2% of G₀W₀'s gap). The correction for images puts its whole charge at the H, which by a model of two point charges lowers its level by about 0.02 eV.", "lab_check": "We found no measured thermodynamic level or formation energy of this defect in an amorphous film, so those and their trends with composition are unchecked. r²SCAN and HSE06 make H a shallow donor in crystalline ZnO, In₂O₃ and β-Ga₂O₃, as H or muonium is observed to be, while DD-PBE0 and HISS put its (+1/−1) level 0.3 eV under β-Ga₂O₃'s conduction edge. In dense amorphous InGaZnO₄ each method makes the lowest H⁺ stabler than the lowest H⁻ up to the conduction edge, in all eight cells, and in HSE06 no neutral atom was stable at any of 58 sites, as measured carriers and muons imply. A hydroxyl beside two trapped electrons, which was searched after that check, is stabler than the cell's lowest H⁺ at the edge in one of them in DD-PBE0 and HISS, and in none in r²SCAN or HSE06. With no bar set, H⁻'s filled level there (at the 50 or so sites where it stood out from the valence band) was on average 27% shallower in HSE06 than a measured state that grows with H but may be OH's, and 3 to 6% deeper in HISS and DD-PBE0. Five of hydrogen's harmonic wavenumbers in crystalline ZnO and In₂O₃ were 5.3% from measured ones in r²SCAN (root mean square, with the stretches' anharmonicity taken out), which just misses our bar of 5%. HSE06's gap of amorphous InGaZnO₄ is 21% under measured ones, and DD-PBE0's and HISS's are 8 to 9% over.", "cell": {"name": "cell 8", "atoms": "In12 Ga48 Zn12 O102", "side_Å": 12.8, "film's_density_g/cm³": 5.53, "defects_per_cm³": "5e+20"}, "table_in_r²SCAN": {"columns": "the O and its metals; and at its lowest minimum, H's distances to that O and to the next in Å, the furthest move of an atom of the film in Å, and the energy. Energies are in eV, over the table's lowest.", "rows": ["72 Ga3 0.994 1.82 0.3 1.59", "73 InGa2 1.026 1.58 0.6 0.72", "74 InGa2Zn 0.980 1.96 0.5 1.40", "75 InGaZn 0.992 1.96 0.3 0.85", "76 Ga3 0.971 2.18 0.3 1.84", "77 GaZn2 0.982 1.97 0.3 0.85", "78 Ga3 0.985 1.97 0.3 1.44", "79 In2Ga 0.999 1.72 0.6 1.57", "80 InGa2 1.018 1.51 0.4 0.85", "81 InGa2 0.974 2.16 0.4 0.86", "82 Ga3 1.003 1.60 0.6 0.31", "83 In2Ga2 0.974 2.25 0.4 1.13", "84 InGa2 1.025 1.55 0.4 0.75", "85 In2Ga2 0.988 1.76 0.8 1.42", "86 Ga2Zn2 0.976 1.88 0.6 1.09", "87 Ga3Zn 0.992 1.80 0.6 1.03", "88 Ga3 0.986 2.09 0.4 1.03", "89 Ga3Zn 0.977 1.95 0.8 1.59", "90 Ga2Zn 1.014 1.54 0.5 0.49", "91 InGaZn 0.977 2.23 0.4 0.64", "92 Ga2Zn2 0.969 1.84 0.9 0.26", "94 Ga3 1.024 1.52 0.5 1.06", "95 InGa2 0.974 2.08 0.5 0.87", "96 Ga3 0.996 1.66 0.4 1.14", "97 InGa2 0.986 1.76 0.8 0.75", "98 InGa2 0.974 2.06 0.9 0.86", "99 Ga3 1.031 1.58 0.3 1.40", "100 In2Zn2 0.973 2.34 1.4 1.04", "101 Ga3 1.018 1.68 0.4 1.63", "102 InGa2 0.994 1.73 0.5 0.93", "103 Ga2Zn 0.988 1.99 0.4 0.76", "104 In3Ga 0.988 1.83 0.4 1.07", "105 In2Ga2 0.988 1.88 1.1 1.07", "106 InGa2 0.979 2.18 0.2 1.18", "107 InGa2 0.983 1.88 0.5 1.00", "108 In2GaZn 0.980 2.14 0.9 1.16", "109 Ga3Zn 0.995 1.74 0.8 1.44", "110 InGa2 1.017 1.63 0.5 0.62", "111 Ga2Zn 0.974 2.07 0.2 1.18", "112 Ga3 1.000 1.56 0.6 1.00", "113 Ga3 0.982 1.89 0.5 1.54", "114 InGa2Zn 0.972 1.97 0.9 1.07", "115 Ga2Zn 0.976 1.89 1.6 0.93", "116 InGa2 0.971 2.56 1.0 1.32", "117 InGa2 0.981 2.00 0.8 1.26", "118 InGa3 0.998 1.60 0.8 1.37", "119 Ga2Zn 1.021 1.61 0.3 2.06", "121 Ga2Zn 0.993 1.72 0.7 0.62", "122 In2Zn2 0.976 2.29 0.8 0.93", "123 InGa2Zn 0.986 1.88 0.8 1.31", "124 Ga2Zn 0.968 2.68 0.3 1.10", "125 InGaZn 0.973 1.99 1.2 0.47", "126 Ga2Zn 1.002 1.58 1.0 1.25", "127 Ga3 0.995 1.72 0.3 1.06", "128 Ga3 0.979 2.10 0.4 1.12", "129 InGa2 0.969 2.39 0.8 1.56", "130 Ga3 0.976 2.12 0.9 0.94", "131 InGa2 1.015 1.71 0.4 1.18", "132 Ga3 0.980 1.74 0.3 0.65", "133 Ga3 1.003 1.73 1.0 1.30", "134 InGa2Zn 0.990 1.84 0.6 0.64", "135 Ga3 0.980 2.26 0.2 0.74", "136 Ga3 1.010 1.61 0.4 0.68", "137 GaZn3 1.013 1.58 0.5 1.22", "138 In2Ga 0.970 2.58 0.3 1.10", "139 Ga3 0.982 1.89 0.8 0.61", "140 InGaZn 1.015 1.57 0.9 0.69", "141 InGaZn 0.973 2.24 0.4 0.96", "142 In2Ga 0.983 1.96 0.3 0.90", "143 InGa2Zn 0.972 2.19 0.8 0.97", "144 Ga3 1.001 1.75 0.8 1.10", "145 InGaZn 0.995 1.70 0.8 0.92", "146 InGa2 0.976 2.48 0.3 1.29", "147 Ga3 0.979 1.92 0.2 1.41", "148 InGa3 1.004 1.60 0.5 1.39", "149 Ga3Zn 1.027 1.45 0.4 1.79", "150 InGa2 0.973 2.13 0.3 0.99", "151 Ga3 0.967 2.51 1.0 0.97", "152 InGaZn 0.981 1.96 0.8 0.00", "153 Ga2Zn 0.976 2.02 0.5 0.95", "154 GaZn2 1.013 1.59 0.7 0.52", "155 In2GaZn 1.021 1.47 0.6 1.04", "156 Ga4 1.012 1.60 0.6 1.55", "157 Ga2Zn 1.004 1.67 0.8 1.06", "158 Ga2Zn 0.969 2.24 0.3 1.52", "159 Ga2Zn 0.985 1.87 1.0 0.55", "160 InGa2 1.008 1.66 0.5 0.94", "161 InGaZn 1.006 1.63 0.4 0.26", "162 InGa2 0.985 1.94 0.2 1.72", "163 Ga2Zn 0.978 2.14 0.7 1.29", "164 InGaZn 1.050 1.50 0.4 0.46", "165 Ga2Zn 0.994 1.62 0.4 0.80", "166 In2Ga 0.984 2.10 0.5 1.05", "169 InGa2Zn 0.971 2.08 0.9 0.99", "170 Ga3 1.050 1.54 0.4 1.38", "171 InGaZn 1.028 1.48 0.9 0.83", "172 InGa2 0.971 2.10 0.5 0.77", "173 Ga3Zn 0.967 2.25 0.8 0.88"], "mean_eV": 1.04, "standard_deviation_eV": 0.37, "mean_by_metals_eV": {"InGaZn": "0.61 at 10 sites", "InGa2": "1.02 at 20 sites", "Ga2Zn": "1.04 at 14 sites", "InGa2Zn": "1.06 at 6 sites", "Ga3": "1.13 at 23 sites", "In2Ga": "1.16 at 4 sites", "In2Ga2": "1.21 at 3 sites", "Ga3Zn": "1.35 at 5 sites"}}, "O_on_which_no_minimum_was_kept": {"Ga3": 2, "InGa2": 2}, "cell's_gap_eV": {"r²SCAN": 1.56, "HSE06": 2.76, "DD-PBE0": 3.91, "HISS": 3.7, "HSE06, relaxed": 2.81}, "lowest_at_charge_+1": [{"site": "O 152 (InGaZn)", "its_metals_in_the_perfect_film_(and_how_many_O_each_has)": "Ga at 1.80 Å (4 O), Zn at 1.91 Å (4 O), In at 2.39 Å (5 O)", "hydrogen_is": "a hydroxyl", "hydrogen": [{"nearest_O_Å": 0.981, "next_O_Å": 1.96, "between_those_O_Å": 2.93, "nearest_O's_metals": "Ga at 1.84 Å (4 O), Zn at 2.05 Å (4 O)", "Bader_charge_e": 0.62}], "H's_wavenumbers_cm⁻¹": [3426, 1152, 672], "film's_change": {"furthest_move": "O by 0.83 Å", "move_over_0.5_Å": "2 O", "bonds_broken": "1 In–O and 1 Ga–O", "bonds_made": "1 In–O"}, "atoms_within_3.5_Å_xyz": "H 0.00 0.00 0.00; O -0.49 0.84 -0.11; O 0.92 -1.73 0.06; Ga -1.99 0.63 -1.15; Zn 0.83 2.29 0.49; O 2.46 1.30 -0.05; O 0.69 1.75 2.34; Ga -0.43 -3.06 0.38; O -3.13 -0.69 -0.48; Ga 2.61 -1.72 0.88; O -1.43 0.40 -2.89; O 1.90 -0.48 -2.61; Ga 2.42 1.19 -1.89; O -1.89 -2.40 1.26; O -2.11 -0.10 2.57; In 1.15 -2.44 -2.05; Ga -1.19 -1.64 2.84", "formation_energy_eV": {"r²SCAN": -0.92, "HSE06": -0.72, "DD-PBE0": -0.28, "HISS": -0.45, "HSE06, relaxed": -0.69}}, {"site": "O 152 (InGaZn)", "its_metals_in_the_perfect_film_(and_how_many_O_each_has)": "Ga at 1.80 Å (4 O), Zn at 1.91 Å (4 O), In at 2.39 Å (5 O)", "hydrogen_is": "a hydroxyl", "hydrogen": [{"nearest_O_Å": 0.971, "next_O_Å": 2.06, "between_those_O_Å": 2.95, "nearest_O's_metals": "Ga at 1.83 Å (4 O), Zn at 2.02 Å (4 O)", "Bader_charge_e": 0.6}], "H's_wavenumbers_cm⁻¹": [3631, 1101, 622], "film's_change": {"furthest_move": "O by 0.64 Å", "move_over_0.5_Å": "2 O", "bonds_broken": "1 In–O and 1 Ga–O", "bonds_made": "1 In–O"}, "atoms_within_3.5_Å_xyz": "H 0.00 0.00 0.00; O 0.13 0.49 -0.82; O -1.19 -0.58 1.58; Ga -1.27 0.13 -1.95; Zn 1.60 1.78 -0.31; O 1.44 1.20 1.54; In -0.47 1.31 2.47; O -2.37 -1.21 -1.28; Ga -2.55 -1.39 0.58; O 1.71 -2.33 -0.72; Ga -0.41 -2.16 2.03; O -1.14 -2.97 0.48; Ga 2.06 -0.31 2.46; O -1.81 2.37 1.26; O 3.23 0.78 -0.83; O -2.38 1.62 -1.95; O 1.38 -2.12 2.39", "formation_energy_eV": {"r²SCAN": -0.79, "HSE06": -0.6, "DD-PBE0": -0.17, "HISS": -0.37, "HSE06, relaxed": -0.57}}], "lowest_H⁻_at_charge_−1,_from_164_starts": [{"hydrogen_is": "H on metal", "hydrogen": [{"nearest_O_Å": 2.5, "its_metals": "Ga at 1.54 Å (3 O)", "Bader_charge_e": -0.4}], "H's_wavenumbers_cm⁻¹": [1980, 825, 578], "film's_change": {"furthest_move": "Ga by 1.38 Å", "move_over_0.5_Å": "2 Ga and 1 O", "bonds_broken": "2 Ga–O", "bonds_made": "2 Ga–O"}, "atoms_within_3.5_Å_xyz": "H 0.00 0.00 0.00; Ga 0.37 1.48 -0.26; O -1.46 0.42 -1.99; O -1.72 -1.92 0.07; Ga -2.49 -0.40 -0.68; Ga 1.75 -1.75 -0.84; O 1.64 1.78 1.21; O 1.23 -2.33 0.85; O -0.32 -0.18 2.81; O 2.83 -0.28 -0.30; In -0.62 -2.09 1.91; O 0.99 1.97 -1.91; O -2.79 0.90 0.56; O -0.52 2.96 0.49; Zn -1.71 1.85 2.00; In 0.38 0.42 -3.20; Ga 1.03 1.08 2.91; O 0.44 -2.76 -1.81; O 1.99 -0.83 -2.56", "formation_energy_eV": {"r²SCAN": 0.5, "HSE06": 0.44, "DD-PBE0": 0.0, "HISS": 0.17, "HSE06, relaxed": 0.43}}, {"hydrogen_is": "H on metal", "hydrogen": [{"nearest_O_Å": 2.479, "its_metals": "In at 1.90 Å (4 O), In at 2.10 Å (5 O)", "Bader_charge_e": -0.47}], "H's_wavenumbers_cm⁻¹": [1270, 1028, 614], "film's_change": {"furthest_move": "O by 0.55 Å", "move_over_0.5_Å": "1 O", "bonds_broken": "1 Ga–O", "bonds_made": "1 Ga–O"}, "atoms_within_3.5_Å_xyz": "H 0.00 0.00 0.00; In -1.29 -0.70 -1.21; In -0.68 -0.43 1.94; O -2.33 -0.54 0.66; O 2.18 -0.03 -1.47; O 1.44 -0.11 2.30; O -0.17 -2.43 1.38; Ga 1.22 1.40 -2.10; O -0.45 0.65 -2.71; O -0.09 -2.38 -1.64; O 0.86 2.69 -0.86; Ga 0.78 -2.87 -0.10; In 2.93 -0.17 0.53; O 2.46 -2.22 0.18; O -1.36 1.47 2.79", "formation_energy_eV": {"r²SCAN": 0.63, "HSE06": 0.41, "DD-PBE0": -0.12, "HISS": -0.12, "HSE06, relaxed": 0.4}}], "level_(+1/−1)_with_H⁻_alone_at_−1,_from_the_conduction_edge_eV": {"r²SCAN": 0.71, "HSE06": 0.56, "DD-PBE0": 0.08, "HISS": 0.16, "HSE06, relaxed": 0.54}, "methods_agree_on_its_sign": true, "lowest_hydroxyls_beside_two_trapped_electrons_at_charge_−1,_from_388_starts": [{"hydrogen_is": "a hydroxyl", "hydrogen": [{"nearest_O_Å": 0.984, "next_O_Å": 1.8, "between_those_O_Å": 2.7, "nearest_O's_metals": "In at 2.25 Å (6 O), In at 2.32 Å (6 O), In at 2.42 Å (4 O)", "Bader_charge_e": 0.6}], "trapped_electrons": {"of_the_highest_filled_level": "Zn with 2 O has 26% (and gains 0.57 e), In with 4 O has 22% (and gains 0.62 e)", "closest_of_those_metals": "Zn–In at 2.46 Å, against 3.33 in the perfect film"}, "H's_wavenumbers_cm⁻¹": [3357, 982, 922], "film's_change": {"furthest_move": "O by 2.92 Å", "move_over_0.5_Å": "10 O, 1 Zn and 3 Ga", "bonds_broken": "1 In–O, 5 Ga–O and 4 Zn–O", "bonds_made": "2 In–O, 3 Ga–O and 1 Zn–O"}, "atoms_within_3.5_Å_xyz": "H 0.00 0.00 0.00; O 0.09 -0.96 0.18; O 0.57 1.50 -0.82; Ga 1.39 0.34 -2.01; In 2.31 -1.14 0.79; In -1.75 -1.76 -1.19; In -0.96 -1.53 2.09; O 0.62 1.77 2.29; Zn 1.65 2.37 0.69; O 2.65 -0.77 -1.25; O 1.11 -1.16 2.64; O 2.89 0.85 1.18; O -2.56 -1.82 0.81; O -1.89 2.56 0.70; Ga -1.19 2.01 2.33; O 0.76 -1.20 -2.98; In -0.83 3.03 -1.22; O -1.70 0.38 2.89; Zn -2.65 0.31 -2.16", "formation_energy_eV": {"r²SCAN": 0.13, "HSE06": -0.14, "DD-PBE0": -0.64, "HISS": -0.62, "HSE06, relaxed": -0.2}, "notes": ["The film doesn't go back once this form is undone, but in r²SCAN stays 0.88 eV over where it began, which could hide a gain of its own."]}, {"hydrogen_is": "a hydroxyl", "hydrogen": [{"nearest_O_Å": 0.996, "next_O_Å": 1.63, "between_those_O_Å": 2.61, "nearest_O's_metals": "Ga at 1.82 Å (4 O), In at 2.14 Å (5 O)", "Bader_charge_e": 0.64}], "trapped_electrons": {"of_the_highest_filled_level": "In with 3 O has 37% (and gains 0.91 e), In with 5 O has 9% (and gains 0.17 e)", "closest_of_those_metals": "In–In at 3.03 Å, against 3.64 in the perfect film"}, "H's_wavenumbers_cm⁻¹": [3055, 1123, 870], "film's_change": {"furthest_move": "O by 1.28 Å", "move_over_0.5_Å": "2 O and 1 In", "bonds_broken": "1 In–O and 1 Ga–O", "bonds_made": "2 Ga–O"}, "atoms_within_3.5_Å_xyz": "H 0.00 0.00 0.00; O 0.19 0.97 0.07; O -0.64 -1.48 -0.29; Zn -2.14 -0.72 0.99; Ga -1.19 2.15 0.19; Ga -0.69 -1.34 -2.14; O -2.55 0.90 -0.04; O 2.67 -0.42 0.19; In 2.13 1.58 0.74; O -0.19 0.35 -2.75; O 0.74 -1.72 2.47; In 1.73 1.47 -2.26; O 1.30 1.16 2.70; O -1.62 -0.40 2.82; Ga -0.53 -3.24 0.47; Zn 2.42 -1.66 1.58; Ga 0.10 -0.13 3.37", "formation_energy_eV": {"r²SCAN": 0.34, "HSE06": 0.09, "DD-PBE0": -0.37, "HISS": -0.19, "HSE06, relaxed": 0.08}}], "that_level_with_the_lower_of_H⁻_and_a_hydroxyl_beside_two_trapped_electrons_eV": {"r²SCAN": 0.53, "HSE06": 0.29, "DD-PBE0": -0.18, "HISS": -0.09, "HSE06, relaxed": 0.25}, "methods_agree_on_that_one's_sign": false, "notes": ["The defect was undone at 74 minima of charge +1, and the film gained under 0.05 eV at each."], "run_times": ["rough r²SCAN relaxations of a search, in our DFT code, 182 runs (174 to 175 atoms): 168 to 3,642 s each on 4 vCPUs (AMD EPYC, Intel Xeon).", "r²SCAN single points at the search's sites, with the search for lower states, in our DFT code, 6 runs (175 atoms): 11 to 126 s each on one H100.", "r²SCAN relaxation and single point, in our DFT code, 10 runs (174 to 175 atoms): 142 to 985 s each on 8 vCPUs (AMD EPYC, Intel Xeon).", "single points in HSE06, DD-PBE0, HISS, with the search for lower states, in our DFT code, 24 runs (174 to 175 atoms): 39 to 79 s each on one H100.", "HSE06 relaxation and single point, in our DFT code, 9 runs (174 to 175 atoms): 23 to 32 s each on one H100.", "rough r²SCAN relaxations of a search, in our DFT code (174 atoms): 40 s on 8 vCPUs (AMD EPYC).", "single points in r²SCAN, HSE06, DD-PBE0, HISS, with the search for lower states, in our DFT code (174 atoms): 137 s on one H100.", "single points in HSE06, with the search for lower states, in our DFT code (174 atoms): 43 s on one H100.", "the whole cell's rough r²SCAN force constants, by finite differences, in our DFT code, 19 runs (175 atoms): 136 to 185 s each on one H100.", "r²SCAN saddle search and single point, in our DFT code, 15 runs (175 atoms): 195 to 801 s each on 8 vCPUs (AMD EPYC, Intel Xeon).", "HSE06 saddle search and single point, in our DFT code, 15 runs (175 atoms): 27 to 45 s each on one H100.", "the molecule H₂ in each method, in our DFT code (2 atoms): 68 s on one H200.", "r²SCAN force constants by finite differences, in our DFT code, 8 runs (175 atoms): 386 to 753 s each on 8 vCPUs (Intel Xeon)."]}